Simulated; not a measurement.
{"step": "CH3OH* → CH3O* + H*", "face": "Mo(110)", "about": "Part of a network of reactions for the thermal atomic layer deposition of Mo on itself. The slab was cut from the crystal at rev-vdW-DF2's lattice (a = 3.149 Å), and is 6.7 Å thick, with its lowest 50% of atoms held. In rev-vdW-DF2's tests of this slab with Cl, CO and an adatom, a finer k-mesh than the energies' moved an energy of adsorption by up to 0.03 eV (1.5%), a wider cell (where the site was the same) by 0.02 eV (0.8%), and more held layers by 0.02 eV (0.9%), where the percentages are of those energies' mean size. ", "method": "Plane-wave PAW DFT in our DFT code. rev-vdW-DF2 made the structures and vibrations, from starts that learned potentials proposed, and r²SCAN+rVV10, optB88-vdW and RPBE are single points on those structures. optB88-vdW is close kin to rev-vdW-DF2, so their agreement shows little, and RPBE has no dispersion, so it binds large fragments too weakly. A star marks what is adsorbed. Each fragment is alone in its cell on a clean face, where a film that grows is crowded and rough. Energies are electronic, with no zero-point energy unless they say so. The slab is Mo64, with its lowest 32 atoms held, in a cell of 1.12 nm² by 22.5 Å, with a dipole correction. Its k-mesh is 2×2 shifted for structures and 3×3 for energies, which are extrapolated from a Gaussian smearing of 0.2 eV. Each energy had a search for lower electronic states. rev-vdW-DF2's also tested for a magnet, and the other methods have spin only where it found one. Wavenumbers are with the slab held still, so by the reduced mass the stretch of a bond to one of its atoms is too low, by up to about half where that atom is much the lighter. Reactants and products are each at their lowest found, and apart, from runs that aren't among those timed here. Free molecules and solids were relaxed in rev-vdW-DF2 too, in cells and meshes of their own, and each method has one cutoff for them and the slab. Atoms count as bonded within 1.22 times the sum of their covalent radii plus 0.1 Å, and hollows of different stacking aren't told apart.", "search": "The learned potential PET-MAD began 18 scans and 40 guesses with the bonds half made, and refined the lowest, which it also tried at 24 other places. Another learned potential climbed from 32 copies of the lowest tops. DFT tried 3 of the lowest paths, and a lower one may exist. Moves between sites and conformers are taken to be faster than the step. One calculator jumped between all these structures, which is the likely cause of any warning on its trajectory's energy.", "known_errors": ["Against 15 barriers of small molecules on Ru, Rh, Ir and NiAl, derived from measurements (three are those of functionals that match molecular beams, one of them RPBE), the mean absolute error was 0.41 eV (46% of the mean size) in rev-vdW-DF2, 0.50 (55%) in r²SCAN+rVV10, 0.35 (39%) in optB88-vdW and 0.16 (18%) in RPBE. On average rev-vdW-DF2 put the 7 from the gas 0.56 eV (77%) too low, the 5 splittings on the surface 0.29 eV (31%) too low and the 3 recombinations 0.28 eV (22%) too high. In rev-vdW-DF2, 29 differences between them of over 0.2 eV (0.87 on average) were 58% off, and 86% had the right sign. So rev-vdW-DF2 missed our pass mark (0.2 eV and 25%, with differences under 50% off and 85% right in sign). RPBE met it. Trends between faces are barely tested. No measured case had a halogen, a precursor or a large ligand, or was on Mo or a silicide.", "A random 162 steps were searched again on PET-MAD alone, about three times as hard and from another seed. In rev-vdW-DF2 its top was over 0.1 eV lower (about 14% of a typical barrier) in 24, and that much higher in 11. Only 10 of the lower ones were converged saddles that lead to the products, and those were at most 0.5 eV lower.", "As a test of the program alone, VASP made r²SCAN+rVV10 single points on the same structures for 1099 steps of smaller fragments without spin. Its barriers differed from our DFT code's by a mean 0.004 eV (0.6% of their mean size), and by at most 0.03."], "outcome": "The top is a saddle that was converged on DFT's forces, with a negative curvature along its mode. DFT relaxations from its two sides gave the structures before and after it. Those could stop at 0.05 eV/Å, so either may be a shelf and no true minimum.", "top_above_the_reactants_eV": {"rev-vdW-DF2": 0.25, "r²SCAN+rVV10": 0.25, "optB88-vdW": 0.28, "RPBE": 0.41, "range": "0.16 eV, 54% of their mean size (0.03 eV without RPBE)"}, "top_above_the_free_molecule_eV": {"rev-vdW-DF2": -0.6, "r²SCAN+rVV10": -0.72, "optB88-vdW": -0.59, "RPBE": 0.13, "range": "0.85 eV, 167% of their mean size (0.13 eV without RPBE)", "signs": "differ, but only by RPBE's"}, "reaction_energy_eV": {"rev-vdW-DF2": -1.57, "r²SCAN+rVV10": -1.69, "optB88-vdW": -1.58, "RPBE": -1.29, "range": "0.40 eV, 26% of their mean size (0.12 eV without RPBE)", "signs": "agree"}, "rates": {"about": "By transition-state theory, at kT/h over the highest in free energy of the top and the two sides, with no tunnelling, diffusion or count of equivalent paths. Where two fragments meet, a constant is per site, and is to be multiplied by both coverages. The adsorbate's atoms vibrate harmonically on a rigid slab, with imaginary modes and those under 50 cm⁻¹ raised to that, which understates the entropy of what is loosely bound.", "°C": [200, 300, 400], "forward": {"rev-vdW-DF2_zero_point_change_to_the_top_eV": -0.18, "rev-vdW-DF2_prefactor_over_the_top_at_300_°C_per_s": "2.2e+12", "log10_rate_constant_per_s": {"rev-vdW-DF2": [11.6, 11.7, 11.9], "r²SCAN+rVV10": [11.5, 11.7, 11.8], "optB88-vdW": [11.2, 11.4, 11.6], "RPBE": [9.8, 10.3, 10.6], "range": [1.8, 1.4, 1.3], "range_without_RPBE": [0.4, 0.3, 0.3]}}, "backward": {"rev-vdW-DF2_zero_point_change_to_the_top_eV": -0.06, "rev-vdW-DF2_prefactor_over_the_top_at_300_°C_per_s": "2.8e+13", "log10_rate_constant_per_s": {"rev-vdW-DF2": [-5.4, -2.0, 0.3], "r²SCAN+rVV10": [-6.7, -3.1, -0.6], "optB88-vdW": [-5.9, -2.4, 0.0], "RPBE": [-4.1, -1.0, 1.2], "range": [2.6, 2.1, 1.8], "range_without_RPBE": [1.3, 1.1, 0.9]}}, "from_the_gas": {"about": "Of an ideal gas that is trapped at every collision, and then either leaves or takes this step, on 15 sites a nm².", "collisions_per_site_and_s_at_10_Pa": [14000.0, 13000.0, 12000.0], "log10_chance_per_collision": {"rev-vdW-DF2": [0.0, 0.0, 0.0], "r²SCAN+rVV10": [0.0, 0.0, 0.0], "optB88-vdW": [0.0, 0.0, 0.0], "RPBE": [-3.9, -3.7, -3.6], "range": [3.9, 3.7, 3.6], "range_without_RPBE": [0.0, 0.0, 0.0]}}}, "in_rev-vdW-DF2": {"apart": {"CH3OH*": "O to 1 Mo", "CH3O*": "O to 3 Mo", "H*": "H to 3 Mo"}, "along_the_path": {"before": {"eV_against_the_top_on_the_structures_mesh": -0.19, "parting_O5–H6_Å": 0.99, "bonded": "O to 2 Mo"}, "top": {"eV_against_the_top_on_the_structures_mesh": 0.0, "parting_O5–H6_Å": 1.18, "bonded": "O to 2 Mo"}, "after": {"eV_against_the_top_on_the_structures_mesh": -1.83, "parting_O5–H6_Å": 2.79, "bonded": "O to 3 Mo; H to 3 Mo"}}, "at_the_top": {"bonds_to_the_slab_Å": {"O5–Mo(s)": [2.25, 2.31]}, "own_bonds_Å": {"C1–H2": 1.1, "C1–H3": 1.1, "C1–H4": 1.1, "C1–O5": 1.46, "O5–H6": 1.18}, "bader_charge_e": -0.36, "bader_charges_e": {"C1": 0.42, "H2": 0.04, "H3": 0.04, "H4": 0.04, "O5": -1.1, "H6": 0.21}, "work_function_eV": {"clean": 4.84, "with_it": 4.29}, "d_band_centre_of_the_bonded_atoms_when_clean_eV": -0.21, "largest_move_of_a_slab_atom_Å": 0.1, "wavenumbers_cm-1": "1087i 72 103 119 204 261 319 747 923 1098 1122 1295 1402 1423 1436 2944 3031 3037", "structure_Å": "C1 0.00 0.00 3.15; H2 -0.10 -0.94 3.71; H3 1.05 0.32 3.11; H4 -0.62 0.79 3.59; O5 -0.46 -0.23 1.79; H6 -1.58 0.03 1.53; Mo(s) 0.44 -1.39 0.08; Mo(s) -0.57 1.25 0.02"}}, "notes": ["No barrier was sought between the gas and its adsorbed state."], "run_times": ["a search for a fragment's poses with the learned potential PET-MAD (70 atoms): 112 s on 16 vCPUs (AMD EPYC).", "a search for a step's saddles with the learned potential PET-MAD (70 atoms): 804 s on 16 vCPUs (AMD EPYC).", "rev-vdW-DF2 search for a saddle and its ends in our DFT code, with the learned potential PET-MAD choosing the steps, 2 runs (70 atoms): 377 to 461 s each on 16 vCPUs (AMD EPYC).", "rev-vdW-DF2 relaxation of a slab in our DFT code (64 atoms): 29 s on 16 vCPUs (AMD EPYC).", "rev-vdW-DF2 single point on a slab in our DFT code, with a search for lower electronic states, 3 runs (64 to 70 atoms): 19 to 242 s each on 16 vCPUs (AMD EPYC).", "r²SCAN+rVV10 single point on a slab in our DFT code, with a search for lower electronic states, 2 runs (64 to 70 atoms): 115 to 123 s each on 16 vCPUs (AMD EPYC).", "optB88-vdW single point on a slab in our DFT code, with a search for lower electronic states, 2 runs (64 to 70 atoms): 37 to 44 s each on 16 vCPUs (AMD EPYC).", "RPBE single point on a slab in our DFT code, with a search for lower electronic states, 2 runs (64 to 70 atoms): 32 to 35 s each on 16 vCPUs (AMD EPYC).", "searches for saddles and their ends with a learned potential, and not DFT (70 atoms): 17 s on one shared H100.", "rev-vdW-DF2 force constants of an adsorbate by finite differences in our DFT code (70 atoms): 434 s on 16 vCPUs (AMD EPYC)."]}